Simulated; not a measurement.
{"series": "cyclo[CCCHCH(O)CHCH]*, on the clean faces of conductors", "what_changes": "the face", "about": "These values are gathered from the members' own records, and the series may have further members that aren't given here. A pair of members is compared in the methods that have both. The methods disagree on it if two put it in opposite orders, each by more than any stated margin, and it's otherwise too close to tell if one is within that margin. Signs are counted likewise. A percentage is null where the mean size is within the margin. Agreement between methods doesn't show that they're right.", "quantities": [{"quantity": "the energy of H2O(g) + 6 CH4(g) → cyclo[CCCHCH(O)CHCH]* + 11 H2(g), in eV", "methods_and_checks": ["Plane-wave PAW DFT. rev-vdW-DF2 made the structures and vibrations, from starts that learned potentials proposed, and r²SCAN+rVV10, optB88-vdW and RPBE are single points on those structures. optB88-vdW is close kin to rev-vdW-DF2, so their agreement shows little, and RPBE has no dispersion, so it binds large fragments too weakly. A star marks what is adsorbed. Each fragment is alone in its cell on a clean face, where a film that grows is crowded and rough. Energies are electronic, with no zero-point energy unless they say so. Against 9 binding energies of H, O and small molecules on Ru, Rh and Ir, derived from measurements, the mean absolute error was 0.33 eV (29% of the mean size) in rev-vdW-DF2, 0.49 (43%) in r²SCAN+rVV10, 0.33 (29%) in optB88-vdW and 0.29 (25%) in RPBE. In rev-vdW-DF2, all of them were too strong. RPBE's error is mostly that of NH₃ and two alkanes, which it binds too weakly or not at all. In rev-vdW-DF2, 7 differences between them of over 0.2 eV (0.61 on average) were 25% off, and 100% had the right sign. So rev-vdW-DF2 missed our pass mark (0.2 eV and 25%, with differences under 50% off and 85% right in sign). Trends between faces are barely tested. No measured case had a halogen, a precursor or a large ligand, or was on Mo or a compound."], "members": [{"member": "Ir(100)", "rev-vdW-DF2": 5.92, "r²SCAN+rVV10": 6.53, "optB88-vdW": 6.04, "RPBE": 8.44}, {"member": "Mo(110)", "note": "In DFT 1 of its 5 starts didn't stay whole, and the lowest of those became cyclo[CCCHCHCHCH]* + O*, so this minimum may be a high and short-lived one, whose energy is no guide to how strongly the face binds it.", "rev-vdW-DF2": 4.78, "r²SCAN+rVV10": 5.5, "optB88-vdW": 4.85, "RPBE": 7.31}, {"member": "Ru(10-15)", "rev-vdW-DF2": 5.56, "r²SCAN+rVV10": 6.26, "optB88-vdW": 5.72, "RPBE": 8.39}], "agreement": {"margin": 0.05, "all methods but RPBE": {"on_each_member's_sign": {"agree": 3, "disagree": 0}, "on_each_pair's_order": {"agree": 3, "disagree": 0}}, "all methods": {"on_each_member's_sign": {"agree": 3, "disagree": 0}, "on_each_pair's_order": {"agree": 2, "disagree": 0, "too_close_to_tell": 1}}, "r²SCAN+rVV10 against rev-vdW-DF2": {"on_each_member's_sign": {"agree": 3, "disagree": 0}, "on_each_pair's_order": {"agree": 3, "disagree": 0}, "mean_difference": 0.677, "mean_absolute_difference_as_percent_of_the_mean_size": 12.5, "mean_absolute_difference_in_changes_between_members_as_percent_of_their_mean_size": 9.6}, "optB88-vdW against rev-vdW-DF2": {"on_each_member's_sign": {"agree": 3, "disagree": 0}, "on_each_pair's_order": {"agree": 3, "disagree": 0}, "mean_difference": 0.117, "mean_absolute_difference_as_percent_of_the_mean_size": 2.2, "mean_absolute_difference_in_changes_between_members_as_percent_of_their_mean_size": 7.9}, "RPBE against rev-vdW-DF2": {"on_each_member's_sign": {"agree": 3, "disagree": 0}, "on_each_pair's_order": {"agree": 2, "disagree": 0, "too_close_to_tell": 1}, "mean_difference": 2.63, "mean_absolute_difference_as_percent_of_the_mean_size": 48.5, "mean_absolute_difference_in_changes_between_members_as_percent_of_their_mean_size": 27.2}}}]}